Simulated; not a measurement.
{"formula": "Sr2CaGe2N2", "space_group": "P2_1/m", "property": "relaxed structure and formation energy", "method": {"name": "r²SCAN", "program": "dft", "known_error": "On compounds other than oxides and halides in our tests, it missed measured formation enthalpies by 0.06 eV per atom and volumes by 1.6% on average. Its competing phases and elements may have used any of our builds. Put on one zero, their energies agreed within 0.13 meV per atom in nine of ten, but about one magnetic run in fifty ended in another state."}, "notes": ["A learned potential took the relaxation's first steps, and DFT finished it. No distortion of lower symmetry was looked for, except any that an order of spins or orbitals brings, so the crystal may be unstable against one.", "The hull is built from a list of measured and predicted phases of these elements, in the same method. Most of those were relaxed by a learned potential and then loosely by DFT, which in a few left the potential's cell as it was.", "The states at the Fermi level are averaged over about 0.1 eV.", "A label such as Sr1 counts that element's sites, in the structure's order.", "The formation energy is relative to fcc Sr (ferromagnetic in r²SCAN, unlike the real metal; the moments lower that metal by about 8 meV per Sr atom), fcc Ca, diamond Ge and N₂ molecules.", "Our list of phases has no other structure of this formula, so none was compared."], "values": {"formation_energy_eV_per_atom": -0.835, "energy_above_hull_meV_per_atom": 22, "cohesive_energy_eV_per_atom": 4.12, "band_gap_eV": 0.0, "states_at_fermi_level_per_eV_per_atom": 0.14, "unenhanced_sommerfeld_coefficient_mJ_per_K2_per_mol_of_atoms": 0.34, "density_g_per_cm3": 4.32, "volume_Å3_per_atom": 21.32, "magnetic_order": "none", "dimensions_of_bonding": 3, "is_polar": false, "nearest_neighbours_Å": {"Ge–N": 1.87, "Ca–N": 2.35, "Ge–Ge": 2.43, "Sr–N": 2.49}, "neighbours": {"Sr1": "2 N at 2.62 Å (94° apart) and 5 Ge (2 at 3.25, 2 at 3.28 and 1 at 3.29 Å)", "Sr2": "3 N (1 at 2.49 and 2 at 2.65 Å) and 4 Ge at 3.25 Å", "Ca": "5 N (1 at 2.35, 2 at 2.65 and 2 at 2.66 Å) and 2 Ge at 3.00 Å", "Ge1": "2 N at 1.87 and 1.88 Å (102° apart), 2 Ca at 3.00 Å and 5 Sr (4 at 3.25 and 1 at 3.29 Å)", "Ge2": "2 Ge at 2.43 Å (104° apart) and 4 Sr (2 at 3.25 and 2 at 3.28 Å) [2 more Sr at 3.57 to 3.62 Å]", "N1": "1 Ge at 1.87 Å, 3 Sr (1 at 2.49 and 2 at 2.65 Å) and 2 Ca at 2.65 Å [NGeSr₃Ca₂ octahedron, angles 81 to 101°]", "N2": "1 Ge at 1.88 Å, 3 Ca (1 at 2.35 and 2 at 2.66 Å) and 2 Sr at 2.62 Å [NGeCa₃Sr₂ octahedron, uneven bonds, angles 81 to 99°]"}, "shortest_distances_of_other_pairs_Å": {"Ca–Ca": 3.52, "Sr–Sr": 3.57, "Sr–Ca": 3.63}, "lowest_mixture_of_other_formulas": [{"formula": "Ca2GeN2", "space_group": "P4_2/mbc", "share_of_atoms": 0.357, "formation_energy_eV_per_atom": -0.97, "structure_is_from": "the Materials Project"}, {"formula": "Sr3Ge2N2", "space_group": "P2_1/m", "share_of_atoms": 0.333, "formation_energy_eV_per_atom": -0.81, "structure_is_from": "the Materials Project"}, {"formula": "Sr6Ge5N2", "space_group": "Pmmn", "share_of_atoms": 0.309, "formation_energy_eV_per_atom": -0.777, "structure_is_from": "the Materials Project"}], "energy_above_that_mixture_meV_per_atom": 22}, "structure": {"cell": {"a": 8.868, "b": 3.82, "c": 9.42, "beta": 110.7}, "sites": [["Sr", "2e", 0.1248, 0.25, 0.3508], ["Sr", "2e", 0.3184, 0.25, 0.946], ["Ca", "2e", 0.5109, 0.25, 0.6603], ["Ge", "2e", 0.7535, 0.25, 0.3504], ["Ge", "2e", 0.9156, 0.25, 0.9439], ["N", "2e", 0.5636, 0.25, 0.1802], ["N", "2e", 0.675, 0.25, 0.511]], "relaxed_in": "r²SCAN", "before_relaxation": {"source": "a calculated one, made by putting other elements into a structure from the Materials Project or the Crystallography Open Database and relaxing it with the learned potential PET-OMat", "space_group": "P2_1/m", "cell": {"a": 8.866, "b": 3.864, "c": 9.46, "beta": 110.64}, "sites": [["Sr", "2e", 0.1244, 0.25, 0.3492], ["Sr", "2e", 0.3182, 0.25, 0.947], ["Ca", "2e", 0.5107, 0.25, 0.661], ["Ge", "2e", 0.7576, 0.25, 0.3518], ["Ge", "2e", 0.9119, 0.25, 0.9431], ["N", "2e", 0.5653, 0.25, 0.1803], ["N", "2e", 0.6775, 0.25, 0.5134]]}}, "notes_on_the_results": {"notes": ["Through its 2 N, Sr1 shares an edge with 1 Ca, and corners with 2 Sr (Sr–N–Sr 94°) and 4 Ca. Through its 3 N, Sr2 shares edges with 2 Sr and 1 Ca, and corners with 2 Sr (Sr–N–Sr 92°) and 4 Ca. Through its 5 N, Ca shares edges with 2 Sr and 4 Ca, and corners with 8 Sr. That count leaves out Ge.", "No moments survive from a start with parallel spins.", "Its electrons could fill whole bands, but these overlap the next by at least 1.74 eV."]}, "run_times": {"relaxation_and_ground_state": ["The learned potential PET-MAD, first guess at the structure, which DFT may not use (14 atoms): 16 s on 4 vCPUs (AMD EPYC).", "r²SCAN single point, 2 runs (14 atoms): 16 s (120 k-points, light settings) and 20 s (36 k-points, spin-polarised) on 4 vCPUs (AMD EPYC).", "r²SCAN single point, 2 runs (14 atoms): 9 s (120 k-points, spin-polarised, light settings) and 18 s (320 k-points) on 16 vCPUs (AMD EPYC).", "r²SCAN relaxation (14 atoms, 120 k-points, 6 steps): 16 s on 16 vCPUs (AMD EPYC).", "r²SCAN single point with band energies (14 atoms, 150 k-points, bands at 234 k-points): 27 s on 16 vCPUs (AMD EPYC).", "Together these used 22 vCPU-minutes."]}}